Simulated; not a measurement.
{"film": "amorphous In–Ga–Zn oxide (In:Ga:Zn = 3:2:1)", "defect": "one H in an oxygen vacancy", "method": "Plane-wave PAW DFT in VASP 6.6.1, with the potentials In_d, Ga_d_GW, Zn, O and H, at 450 eV, in a periodic amorphous cell of about 72 metal atoms, made self-consistent at the one k-point (¼, ¼, ¼). Each run begins with a rough one in PBEsol, which in a charged cell gives a BRMIX warning, as it starts from neutral atoms. Every run is a single point at a structure that r²SCAN relaxed in our DFT code, in a cell that a learned potential had quenched. A defect's structure is a minimum from a search about one site. It needn't be the lowest there, nor its charge the stable one. The cell has one defect for about 100 O, and a uniform background cancels any charge. Its O are matched to the perfect film's by the least movement, which also names any vacant site, and a distance from the defect is from the nearest of that site and its H. r²SCAN and LAK are meta-GGAs, and HSE06 is a screened hybrid. A shift is a core electron's binding energy, as XPS sees it, less its element's mean in the perfect cell. An initial-state shift has no hole, and is that of the depth of r²SCAN's 1s level, for the metals too. A shift with the hole comes from the cost in total energy of taking an electron from one atom's O 1s, In 3d, Ga 2p or Zn 2p shell and out of the cell, while the valence electrons relax, without spin, and the atoms and the other core electrons are held. That cost less the 1s level's depth is set against its mean over eight O, or two atoms of that metal, drawn at random from the perfect cell, and the difference is added to the initial-state shift. A defect's cell is aligned with the perfect one on the levels of the half of the atoms that lie furthest from the defect. The atoms described are any hydroxyl's O, the nearest metal to any H on metal and, where electrons are trapped, the nearby metal or pair of metals whose spheres gain most s electrons in r²SCAN. Beside an H, those must also match the metals that hold the electrons in our DFT code. If that leaves no O or no metal, the most changed one is added, which is that within 4 Å whose 1s level the defect moves most, up or down. In, Ga and Zn count as bonded to O within 2.65, 2.35 and 2.5 Å, and to H within 2.45, 2.2 and 2.25, and H to O within 1.3.", "film's_making": "The film is modelled by 8 cubic, periodic and stoichiometric cells of 174 atoms, with no surface and no hydrogen of their own. A learned potential cooled each from a melt, at 10 K/ps from 1,900 to 700 K, at no pressure. r²SCAN relaxed the cells to zero pressure, though a cube keeps a shear stress of about 1 GPa, and aged them: it put a vacancy (neutral, and +2) or a proton at each O, or a hydride beside each metal atom, relaxed, undid that and relaxed again, and kept any form that was over 0.04 eV lower with no O–O or metal–metal bond. A wider search can still find lower ones. A sputtered or ALD film isn't made so, and its structure may differ.", "known_errors": "An initial-state shift can have the wrong sign beside a defect: in our first 450 or so defects, r²SCAN's hole added 0.4 to 1.0 eV at a hydroxyl, and took 0.3 to 1.0 eV from a metal with trapped electrons, 0.2 ± 0.1 from a hydride's metal and 0.1 ± 0.2 from an O beside a vacancy. Beside a charged defect that was alone, with no free carriers, the shifts would be roughly 0.2 eV higher for each positive charge and lower for each negative one, which can be 100% of them, and that isn't added. The few drawn atoms leave the zero of the shifts with a hole unsure by about 0.04 eV, or 8% of a shift of 0.5 eV. In five defects' cells, a cutoff of 600 eV or four k-points moved r²SCAN's shifts by at most 0.01 eV, or 2% of their mean size. Between gases, such shifts were within about 5% of those of PySCF with all electrons, though each metal had only two or three gases. No larger cell was tried, and no second code has repeated a film.", "lab_check": "Against hydroxyls' measured O 1s shifts in eight crystalline hydroxides and oxyhydroxides, r²SCAN's were 14% (0.16 eV) off on average, mostly too small, which passes our bar of 25%. LAK's and HSE06's were 12% off. In amorphous InGaZnO₄, ZnGa₂O₄ and ZnAl₂O₄, seven separations of O 1s from a metal's line, less the same in that metal's own oxide, were 92% (0.23 eV) off in r²SCAN, which misses that bar, though the sources themselves scatter by 0.1 to 0.3 eV. The shifts of metal–metal bonds in GaSe and InSe had the right sign and were 33% too small, but are too few for a test. No shift at a vacancy or a hydride was checked.", "series": "XPS shifts: single H atoms in oxygen vacancies in amorphous In–Ga–Zn oxide (In:Ga:Zn = 3:2:1)", "cell": {"name": "cell 2, site 109", "atoms_with_no_defect": "In36 Ga24 Zn12 O102", "side_Å": 13.08, "film's_density_g/cm³": 6.15}, "charge": "−1", "hydrogen_is": "H on metal", "metals_about_the_vacant_site_in_the_perfect_film": "In3Ga", "atoms_within_4_Å_of_the_defect_or_described_below,_by_their_numbers_in_this_cell,_xyz_in_Å": "the vacant site: 0.29 -0.14 -0.02; H 173: 0.00 0.00 0.00; In 13: -1.59 0.97 0.55; Ga 37: 1.28 1.46 -0.66; In 21: -0.56 -0.83 -2.06; O 126: 2.68 0.20 -0.53; O 152: 0.40 1.04 -2.34; O 99: -0.30 2.59 -0.14; O 113: 0.86 -2.24 1.68; O 77: -2.37 0.27 -1.47; In 26: 2.70 -1.40 0.83; O 125: 1.75 2.00 1.25; O 119: -0.71 -2.70 -1.05; O 158: -2.83 -0.67 0.92; O 144: -1.10 1.73 2.50; O 135: 1.24 -1.74 -2.77; Zn 69: -0.47 -3.43 0.96; Zn 64: 0.31 3.11 1.80; In 35: 1.25 -3.45 -1.64; O 92: 3.11 -0.41 2.63; O 109: 2.45 2.85 -1.34; Ga 53: 3.16 1.35 2.20; O 132: 2.69 -3.29 -0.13; In 0: -6.09 -1.22 1.06", "about_this_form": ["In r²SCAN this form's highest filled level lies over the conduction edge or within 0.3 eV of it, so in a larger cell the band may take its electrons.", "Its H is bonded as at charge +1, and metals nearby trap the two further electrons. Except in Ga-rich films with no In, such forms nearly always lie over their site's form at +1 in HSE06, even with the Fermi level at the conduction edge.", "The film doesn't go back once this defect is undone, so its changes include a lasting rearrangement."], "atoms": [{"line": "O 1s of atom 119", "is": "the most changed O within 4 Å", "neighbours_(and_how_many_O_each_metal_has)": "In at 2.13 Å (5 O), Zn at 2.15 Å (4 O), In at 2.17 Å (5 O), In at 2.18 Å (5 O)", "from_the_defect_Å": 2.94, "in_the_perfect_film": "In at 2.10 Å (5 O), In at 2.13 Å (6 O), In at 2.15 Å (5 O)", "moved_from_there_Å": 0.19, "initial-state_shift_in_r²SCAN_eV": 0.37, "of_which_the_change_from_the_perfect_film_eV": 0.51, "shift_with_the_hole_eV": {"r²SCAN": 0.15, "LAK": 0.15, "HSE06": 0.21}}, {"line": "In 3d of atom 13", "is": "the nearest metal to an H on metal", "neighbours": "O at 2.08, 2.16, 2.18, 2.18 and 2.28 Å; H at 1.94 Å; nearest metal Ga at 3.09 Å", "from_the_defect_Å": 1.94, "in_the_perfect_film": "O at 2.13, 2.13, 2.15, 2.18, 2.21 and 2.29 Å; nearest metal Ga at 3.01 Å", "moved_from_there_Å": 0.15, "initial-state_shift_in_r²SCAN_eV": -0.11, "of_which_the_change_from_the_perfect_film_eV": -0.01, "shift_with_the_hole_eV": {"r²SCAN": -0.19, "LAK": -0.21, "HSE06": -0.22}}, {"line": "In 3d of atom 0", "is": "a metal with a share of the trapped electrons", "neighbours": "O at 2.20, 2.22, 2.23, 2.41 and 2.61 Å; nearest metal Ga at 2.82 Å", "from_the_defect_Å": 6.3, "in_the_perfect_film": "O at 1.99, 2.02, 2.08 and 2.17 Å; nearest metal Ga at 3.09 Å", "moved_from_there_Å": 1.37, "s_electrons_gained_in_r²SCAN": 0.1, "initial-state_shift_in_r²SCAN_eV": 0.01, "of_which_the_change_from_the_perfect_film_eV": -0.13, "shift_with_the_hole_eV": {"r²SCAN": -0.82, "LAK": -0.84, "HSE06": -0.99}}], "other_atoms_within_4_Å": {"columns": "the atom (and its neighbours), its distance from the defect in Å, its initial-state shift in r²SCAN, and the change in that from the perfect film, in eV", "rows": ["Ga 37 (5 O and 1 H, was 6 O) 1.98 -0.08 0.19", "In 21 (5 O and 1 H, was 6 O) 2.29 -0.04 0.57", "O 126 (In2Ga, was In2GaZn) 2.47 -0.58 -0.20", "O 152 (InGa2) 2.59 -0.33 0.27", "O 99 (In2GaZn) 2.61 0.28 0.09", "O 113 (In2Zn) 2.77 -0.25 0.05", "O 77 (In3Ga) 2.80 0.07 -0.24", "In 26 (5 O) 2.85 -0.02 -0.22", "O 125 (Ga2Zn) 2.88 -0.35 0.03", "O 158 (InGa2) 3.05 0.02 -0.37", "O 144 (In2GaZn) 3.24 0.00 -0.16", "O 135 (In2Ga) 3.32 -0.20 0.14", "Zn 69 (4 O) 3.52 0.61 0.09", "Zn 64 (5 O) 3.61 0.05 0.00", "In 35 (5 O) 3.81 0.35 0.07", "O 92 (In2Ga) 3.89 -0.01 -0.20", "O 109 (In3Ga) 3.91 0.28 0.09", "Ga 53 (4 O) 3.92 -0.26 -0.32", "O 132 (In3Zn) 3.97 0.17 -0.29"]}, "initial-state_shifts_in_r²SCAN_of_the_cell's_101_O": {"mean_change_from_the_perfect_film_of_the_13_within_4_Å_eV": -0.02, "greatest_eV": {"here": 0.84, "at_the_same_sites_in_the_perfect_film": 0.97}, "number_over_+0.8_eV": {"here": 2, "at_the_same_sites_in_the_perfect_film": 3}}, "rough_addition_to_the_shifts_beside_the_defect_if_it_were_alone,_with_no_background_or_free_carriers,_as_a_point_charge_in_the_film's_calculated_static_permittivity_eV": -0.19, "mean_seconds_for_one_hole_on_16_vCPUs,_with_the_last_two_starting_from_r²SCAN's_orbitals": {"the start in PBEsol": 235, "r²SCAN": 450, "LAK": 532, "HSE06": 2897}, "run_times": ["r²SCAN ground state, with core levels and field gradients, in VASP, 2 runs (174 atoms): 562 to 671 s each on 16 vCPUs (AMD EPYC, Intel Xeon).", "single points with a core hole in r²SCAN, then LAK, then HSE06, in VASP, 3 runs (174 atoms): 3,905 to 4,307 s each on 16 vCPUs (AMD EPYC, Intel Xeon).", "LAK ground state, with core levels and field gradients, in VASP (174 atoms): 845 s on 16 vCPUs (AMD EPYC).", "HSE06 ground state, with core levels and field gradients, in VASP (174 atoms): 3,298 s on 16 vCPUs (Intel Xeon)."]}